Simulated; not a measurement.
{"formula": "KMgF3", "space_group": "Pm-3m", "property": "the optical frequencies, with the atoms that move in each", "method": {"name": "lattice dynamics at Γ, starting from the crystal as relaxed in HSEsol", "program": "our DFT code", "run_in": "HSEsol", "as_run": ["Our DFT code calculated the vibrations at Γ by perturbation theory in HSEsol, for the relaxed crystal."], "in_general": "The harmonic frequencies at the zone centre of the primitive cell are calculated in the ground state's own method and magnetic order, for a metal or an insulator. They leave out the longitudinal shift, anharmonicity and the rest of the zone, so they can't show that a crystal is stable. Against 15 or more crystals' measurements, r²SCAN's and HSE06's highest frequency was typically 2 or 3% off, more if soft. Our DFT code gives the force constants, or VASP the forces on displaced atoms, from which our own scripts take them. The scripts impose the crystal's symmetry and the acoustic sum rule, and find the modes."}, "notes": ["Our DFT code calculated the vibrations at Γ by perturbation theory in HSEsol, for the relaxed crystal."], "structure": {"cell": {"a": 3.958}, "sites": [["K", "1a", 0, 0, 0], ["Mg", "1b", 0.5, 0.5, 0.5], ["F", "3c", 0, 0.5, 0.5]], "relaxed_in": "HSEsol", "starting_structure": "a measured one from the Crystallography Open Database"}, "values": {"lowest_optical_vibration_at_Γ_in_cm⁻¹": 151, "highest_vibration_at_Γ_without_the_longitudinal_shift_in_cm⁻¹": 477}, "notes_on_the_results": {"notes": ["Optical vibrations at Γ in cm⁻¹, each with the element that has the largest share of its kinetic energy: 151 (×3, 67% K), 191 (×3, 100% F), 295 (×3, 56% F), 477 (×3, 69% F). In a polar crystal these are the transverse frequencies.", "Each element's frequency in cm⁻¹, if one of its atoms moved in every primitive cell, all in step, with the other atoms held, as a root mean square over sites and directions: K 126, Mg 330 and F 288. That leaves out the forces between an atom and its own copies, the nearest 4.0 Å away, so an atom that moved alone could be far faster. The root mean square of all the frequencies at Γ, with the three acoustic ones as zero, is 273 cm⁻¹."]}, "run_times": {"this_calculation": ["Our DFT code, HSEsol DFPT Γ-point phonons with their ground state (5 atoms, 128 k-points): 83 s on 16 vCPUs (AMD EPYC)."]}}